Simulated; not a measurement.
{"formula": "CuAg4Au4", "space_group": "I4/mmm", "property": "Bader charges", "method": {"name": "r²SCAN, with Bader's analysis of the density", "program": "our DFT code", "known_error": "In our tests on over 100 crystals, our DFT code's and VASP's mean charges of an element differed by 0.01 e in the median, and by about 0.3 e at most, in perchlorates, where our DFT code's match a calculation with all the electrons."}, "notes": ["A Bader charge is not an oxidation state: in a salt it's usually smaller, and in an alloy it also counts how the atoms share the space.", "Our own script averages the atoms' charges, and gives any maximum of the density on a bond between two like atoms of a non-metal or metalloid to those atoms.", "Electrons between the atoms, as in an electride, count as an atom's unless the density has a maximum there.", "The values leave out spin–orbit coupling."], "values": {"mean_charges_e": {"Cu": 0.35, "Ag": 0.16, "Au": -0.25}, "mean_basin_volumes_Å3": {"Cu": 12.1, "Ag": 15.9, "Au": 18.8}}, "structure": {"cell": {"a": 8.65, "c": 4.039}, "sites": [["Cu", "2a", 0, 0, 0], ["Ag", "8i", 0.3309, 0, 0], ["Au", "8h", 0.3372, 0.3372, 0]], "relaxed_in": "r²SCAN", "starting_structure": "a calculated one from the Alexandria database"}, "ground_state": {"method": "r²SCAN", "program": "our DFT code", "energy_above_hull_meV_per_atom": 30, "magnetic_order": "none"}, "run_times": {"this_property": ["Our DFT code, r²SCAN single point with Bader charges (9 atoms, 648 k-points): 25 s on 4 vCPUs (AMD EPYC)."]}}